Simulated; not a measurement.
{"formula": "MgTiRhAl", "space_group": "F-43m", "property": "Seebeck coefficient against doping and temperature", "of": {"carriers": "electrons"}, "method": {"name": "Boltzmann equation at a constant relaxation time, on HSE06's bands with spin–orbit coupling, as our own script fitted them to its levels and r²SCAN's", "program": "The DFT code and BoltzTraP2 26.3.1", "known_error": "In our tests on 16 doped crystals with gaps under 1 eV in r²SCAN, it missed 66 measured coefficients by 20 μV/K in the median, and nine in ten by under 70."}, "notes": ["BoltzTraP2 interpolated the bands from 188 k-points that symmetry leaves distinct, and misses further points near the edges by about 1 meV.", "In an intermetallic compound of a transition metal, HSE06 can make the gap far too wide.", "Each mass is that of one parabolic band with as many electrons and the same conductivity or Seebeck coefficient. Those are of the electrons alone, and count the undoped crystal's own among them.", "While one sign of carrier conducts, the coefficient depends on how the relaxation time changes with energy, and not on its length. The second set of values has scattering in proportion to the density of states, which in doped crystals missed measurements by more, nearly always falling short, and sometimes had the wrong sign.", "Doping only moves the Fermi level in the static crystal's bands, which is crude at 10²¹ per cm³. Phonon drag and polarons are left out, and whether the crystal can be so doped or so heated isn't calculated.", "The remaining notes are on the crystal's structure and ground state.", "In an intermetallic compound, boride, carbide or silicide of a transition metal, the gap in r²SCAN can be too wide as well as too narrow."], "caution": "Some of these results are doubtful; see the notes after them.", "values": {"net_doping_per_cm3": [1e+18, 1e+19, 1e+20, 1e+21], "seebeck_coefficient_microvolt_per_K": {"300 K": [-614, -416, -225, -79], "600 K": [-708, -511, -315, -139], "900 K": [-277, -550, -368, -182]}, "seebeck_coefficient_with_scattering_by_density_of_states_microvolt_per_K": {"300 K": [-561, -364, -177, -48], "600 K": [-653, -455, -261, -93], "900 K": [-532, -503, -311, -128]}, "conductivity_over_relaxation_time_1e18_per_ohm_m_s": {"300 K": [0.023, 0.23, 2.2, 21], "600 K": [0.021, 0.21, 2.1, 20], "900 K": [0.044, 0.2, 2.0, 19]}, "undoped_seebeck_coefficient_microvolt_per_K": {"600 K": 66, "900 K": 61}, "undoped_seebeck_coefficient_with_scattering_by_density_of_states_microvolt_per_K": {"600 K": -603, "900 K": -391}, "undoped_conductivity_over_relaxation_time_1e18_per_ohm_m_s": {"600 K": 0.0006, "900 K": 0.039}, "undoped_carriers_of_each_sign_per_cm3": {"600 K": 1.4e+16, "900 K": 9.6e+17}, "fermi_level_above_the_conduction_band_bottom_eV": {"300 K": [-0.12, -0.06, 0.01, 0.13], "600 K": [-0.3, -0.18, -0.05, 0.11], "900 K": [-0.46, -0.32, -0.14, 0.08]}, "conductivity_mass_in_electron_masses": {"300 K": [1.2, 1.2, 1.3, 1.3], "600 K": [1.3, 1.3, 1.3, 1.4], "900 K": [1.4, 1.4, 1.4, 1.5]}, "seebeck_mass_in_electron_masses": {"300 K": [2.5, 2.5, 2.6, 2.7], "600 K": [2.6, 2.7, 2.7, 2.7], "900 K": [2.7, 2.7, 2.7, 2.7]}, "highest_power_factor_over_relaxation_time_1e10_W_per_m_K2_s": {"300 K": 14, "600 K": 39, "900 K": 64}, "doping_at_that_power_factor_per_cm3": {"300 K": 4e+20, "600 K": 1e+21, "900 K": 1e+21}, "seebeck_coefficient_at_that_power_factor_microvolt_per_K": {"300 K": -125, "600 K": -139, "900 K": -182}, "gap_of_these_bands_eV": 1.11}, "structure": {"cell": {"a": 6.227}, "sites": [["Mg", "4a", 0, 0, 0], ["Ti", "4c", 0.25, 0.25, 0.25], ["Rh", "4b", 0.5, 0.5, 0.5], ["Al", "4d", 0.75, 0.75, 0.75]], "relaxed_in": "r²SCAN", "starting_structure": "a calculated one from the Open Quantum Materials Database"}, "ground_state": {"method": "r²SCAN", "program": "dft", "energy_above_hull_meV_per_atom": 66, "magnetic_order": "none"}, "notes_on_the_results": {"notes": ["The bands are r²SCAN's, corrected by a fit to HSE06's own levels at 58 k-points. Near the edges the fit misses a point that is left out of it by about 5 meV, on average.", "The bands have a gap of 1.11 eV, against a gap of 0.86 eV in r²SCAN with spin–orbit coupling.", "Within 0.3 eV of their bottom, the conduction bands have minima at X (3 valleys). Valleys with a barrier of under 15 meV between them count as one.", "The undoped crystal's own electrons and holes change the coefficient by 10 μV/K or more up to 10¹⁹ per cm³ at 900 K, and the second set's often at heavier doping and lower temperature too. Those values hang on the gap, and on giving electrons and holes the same relaxation time.", "The undoped values hang on the gap, and the coefficient above all on the assumption that electrons and holes have the same relaxation time. At 600 and 900 K the two sets disagree even in its sign, so the bands alone don't settle it. At 600 K they hold only for a perfect crystal, since a real one's defects can outnumber so few carriers. At 600 K the coefficient can be tens of μV/K off, since the sums count no state over 18 kT from the Fermi level. At 300 K the gap is too wide for the sums to give them.", "The highest power factor is sought among the dopings of 10¹⁷ to 10²¹ per cm³ that give the coefficient the carriers' own sign, and leave the Fermi level within 0.5 eV of the gap. At 600 and 900 K it is still rising at one of those limits."]}, "run_times": {"this_property": ["r²SCAN+SOC single point with band energies, 5 runs (4 atoms, 7×7×7 k-mesh): from 5 s (bands at 5 k-points) to 9 s (bands at 48 k-points) on 4 vCPUs (AMD EPYC), summing to 34 s.", "r²SCAN+SOC single point with band energies (4 atoms, 7×7×7 k-mesh, bands at 150 k-points): 15 s on 16 vCPUs (Intel Xeon).", "Gaussian-process model of a hybrid's correction to the bands, 3 runs: 2 s each on 4 vCPUs (AMD EPYC), summing to 6 s.", "HSE06+SOC single point with band energies, 2 runs (4 atoms, 5×5×5 k-mesh, light settings): 53 s (bands at 20 k-points) and 61 s (bands at 28 k-points) on 16 vCPUs (Intel Xeon).", "BoltzTraP2, band interpolation and Boltzmann transport (4 atoms, 14 bands, 188 irreducible k-points): 12 s on 4 vCPUs (AMD EPYC).", "BoltzTraP2, band interpolation and search for valleys (4 atoms, 14 bands, 188 irreducible k-points): 6 s on 4 vCPUs (AMD EPYC).", "Together these used 38 vCPU-minutes."]}}